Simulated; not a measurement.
{"property": "hyperfine couplings of a paramagnetic defect, as ESR and ENDOR would see them", "host": "zinc-blende GaAs", "formula": "GaAs", "defect": "an interstitial Fe", "symbol": "Fe_i", "charge": 1, "spin_S": "3/2", "method": "Every coupling is calculated by DFT, and not measured, in the plane-wave PAW program VASP 6.6.1 (a patched build), with the tensors as in Szász, Hornos, Marsman and Gali (Phys. Rev. B 88, 075202). Each is under its method's name: the screened hybrid HSE06; DD-PBE0, an unscreened hybrid with a share of 1/ε∞ = 0.086 of exact exchange (with ε∞ from r²SCAN in our DFT code); the meta-GGA r²SCAN; or the GGA PBEsol. With less exact exchange a trapped carrier tends to spread further. The cell has 216 sites, on r²SCAN's lattice from our DFT code, with one mean-value k-point, a cutoff of 400 eV and the PAW files As_GW, Fe_pv and Ga_GW. The starting structure and the spin came from an earlier search over sites, shapes and spins, in r²SCAN and HSE06 in our DFT code. HSE06 relaxed it at that spin, aiming at forces under 0.05 eV/Å. Each method was then made self-consistent at that one structure and spin, from HSE06's orbitals. To show the one k-point's error, which is probably smaller in the hybrids, PBEsol was also run on a 2×2×2 Monkhorst–Pack mesh. The contact term includes VASP's perturbative term for the core's polarisation at Fe, which VASP finds with a GGA's potential in every method. It leaves out the frozen core's polarisation at As and Ga. No quadrupole coupling is given for Ga, as the field gradient there depends too much on the PAW file or on spin–orbit coupling. No zero-field splitting is given, since this method can't give one for spins on heavier atoms or on separate anions. The calculation is scalar-relativistic, with no spin–orbit coupling, and so has no g shift and no orbital term. It has no vibrations either. Nuclear spins, moments and abundances are from EasySpin's table, after Stone (IAEA INDC(NDS)-0658 and 0650).", "lab_check": "For transition-metal guests' own nuclei, the method missed its check against 28 measured couplings: HSE06's median error in a coupling's size was 39%, with 8 within 30%. DD-PBE0's was 39%, r²SCAN's 51% and PBEsol's 48%. Even the 16 d³ and d⁵ ions of V to Fe, which have little orbital moment, were all too small in size in HSE06, by 30 to 57%. The 5 d⁷ and d⁸ ions of Co, Ni and Cu, whose orbital term is left out, were all too large, by 15 to 216%. For nuclei other than transition-metal guests' own, the method passed its check against 73 measured couplings of 45 centres: HSE06's median error in a coupling's size was 7%, with 65 within 30%. DD-PBE0's was 7%, r²SCAN's 10% and PBEsol's 19%. HSE06's median error in 16 measured quadrupole couplings' sizes was 8%, and 58 of 71 centres had the point group of their source's model. Signs weren't checked, and many of the measured values were read from abstracts or from others' tables. Another 8 measured centres have no finished calculation.", "known_error": "In tests in HSE06 on a few centres, the largest coupling of the atom with the most spin changed by up to 7% in a cell twice as large (5 centres, in SiC, AlN, Si₃N₄ and HfO₂), by up to 3% with a higher cutoff and finer grids (9 centres), and by under 1% when relaxed further (10). In the first two of those tests, weaker couplings changed by up to 11% and 6%. All of those were at the Γ point. For five more centres in smaller cells of InGaZnO₄, In₂O₃ and ZnO, three of them at a mean-value point, the higher cutoff and finer grids changed none by over 4%. In narrower gaps the spin reaches further, and the errors are larger: for Se⁺ in Si, in PBEsol, 512 sites on a mesh changed the nearest Si's coupling by about 20%, and a weaker one by over a factor of two. Each PAW file was tested on a few small radicals or free ions, against all-electron X2C in PySCF in the same functional, with the coupling's operator by our own code. Each isotope below has VASP's error in a for the worst test with s-like spin, and for the worst with pure p or d spin, whose a comes from polarisation alone, where there was such a test. Those errors are percentages of the all-electron HSE06 value, and a positive one lies on the side away from zero. With p or d spin, much of r²SCAN's and PBEsol's difference from HSE06 in a is this error in the core's treatment, so b and the atoms' spins compare the functionals more fairly. The field gradients weren't tested in that way. Quadrupole couplings of B, Zn, Ga, Ge and In may be somewhat off. Searching 47 defects again, with three times the random moves, found a state that was over 0.1 eV lower at 5 of their 154 stable charges (3%), all in oxides.", "definitions": "Couplings are for H = S·A·I, with the state's whole spin S, and include the sign of the isotope's magnetic moment. The isotropic part a is the contact term. The axial part b is half of the dipolar principal value of largest size, so an axial tensor has a + 2b along its axis and a − b across it. At g = 2, 28.0 MHz splits a line by 1 mT. Vzz is the electric field gradient's principal value of largest size, and η is |Vxx − Vyy|/|Vzz|. In the methods other than HSE06, b and Vzz are from the principal values whose axes lie nearest to HSE06's. An atom's spin is the net spin, in electrons, of all the space that is nearer to it than to any other atom, so a vacancy's is shared among its neighbours. The parts by angular momentum are those within its PAW sphere, which misses much of a diffuse orbital and can take in some of a neighbour's. Places are in Å from the defect's middle. They and the axes are in the Cartesian frame of the primitive cell below. A small v is a vacancy.", "notes": ["Spin lies in the d shell of Fe. Except in high-spin d⁵ and octahedral d³, the missing orbital term can change its couplings by up to a factor of three, or even their sign."], "structure_in_HSE06": {"in_words": "One Fe lies between the sites, with 4 Ga at 2.56 to 2.62 Å and 6 As at 2.78 to 2.89 Å.", "atoms_as_element_x_y_z_spin": ["Fe 0.00 0.00 0.00 2.90", "Ga -1.51 -1.43 1.51 0.00", "Ga -1.50 1.51 -1.44 0.00", "Ga 1.44 1.51 1.50 0.00", "Ga 1.52 -1.50 -1.52 0.00", "As 0.00 -2.78 0.00 0.01", "As 0.00 0.01 -2.80 0.01", "As 2.80 0.01 0.00 0.01", "As -2.88 0.03 0.02 -0.01", "As -0.02 0.03 2.88 -0.01", "As -0.02 2.89 0.02 -0.01"]}, "spin_on_all_atoms_by_element": {"HSE06": {"As": 0.05, "Fe": 2.9, "Ga": 0.05}, "DD-PBE0": {"As": 0.12, "Fe": 2.79, "Ga": 0.08}, "r²SCAN": {"As": 0.1, "Fe": 2.84, "Ga": 0.06}, "PBEsol": {"As": 0.22, "Fe": 2.67, "Ga": 0.11}, "PBEsol on the mesh": {"As": 0.21, "Fe": 2.67, "Ga": 0.11}}, "isotopes": {"⁵⁷Fe": {"I": "1/2", "γ/2π_MHz/T": 1.379, "natural_abundance_percent": 2.119, "tests_on_radicals": {"with pure d spin": {"all_electron_a_in_HSE06_MHz": -40.0, "VASP's_error_percent": {"HSE06": -3, "r²SCAN": 23, "PBEsol": 2}}}}, "⁷⁵As": {"I": "3/2", "γ/2π_MHz/T": 7.315, "Q_barn": 0.314, "natural_abundance_percent": 100.0, "tests_on_radicals": {"with s-like spin": {"all_electron_a_in_HSE06_MHz": 1127, "VASP's_error_percent": {"HSE06": 2, "r²SCAN": -3, "PBEsol": 3}}, "with pure p spin": {"all_electron_a_in_HSE06_MHz": -25.0, "VASP's_error_percent": {"HSE06": 43, "r²SCAN": 218, "PBEsol": -30}}, "VASP's_error_in_b_in_HSE06_percent": 1}}, "⁶⁹Ga": {"I": "3/2", "γ/2π_MHz/T": 10.248, "Q_barn": 0.171, "natural_abundance_percent": 60.108, "tests_on_radicals": {"with s-like spin": {"all_electron_a_in_HSE06_MHz": 1783, "VASP's_error_percent": {"HSE06": 1, "r²SCAN": -4, "PBEsol": 1}}, "with pure p spin": {"all_electron_a_in_HSE06_MHz": -310, "VASP's_error_percent": {"HSE06": 6, "r²SCAN": 39, "PBEsol": 2}}, "VASP's_error_in_b_in_HSE06_percent": 3}}}, "about_the_shells": "No symmetry was imposed on the runs. The approximate point group has those of the crystal's operations that keep the nearby atoms within 0.07 Å (0.2 Å in a flexible network, if its bonds match), and the main spins and their couplings within 15%, in HSE06 or on a mesh if one was run. Spins and tensors are averaged over it, since the supercell and its k-point often have less symmetry than the defect. Where they split like nuclei by more than that, the group found is too low. A shell is the nuclei of one element that lie about as far from the defect's middle and whose principal values match within about 5% of the largest, by symmetry or by chance. Its values are their mean, and its place, neighbours and axis are those of one of them. Only the defect's own atoms, those with the most spin and the most strongly coupled are given, and none that lies nearly as close to the defect's image in the next cell. The values are for one frozen structure, whose spin can be gathered on fewer atoms than ESR finds. A real centre that hops or tunnels between like distortions shows their average, and one on another of the host's sites may differ.", "approximate_point_group": "C3v", "shells": [{"nucleus": "⁵⁷Fe", "count": 1, "role": "the defect's own and the one with the most spin in HSE06", "place_Å": "0.00 0.00 0.00", "neighbours": "4 Ga at 2.56 to 2.62 Å and 6 As at 2.78 to 2.89 Å", "spin_on_each_atom": {"HSE06": 2.9, "DD-PBE0": 2.793, "r²SCAN": 2.842, "PBEsol": 2.672, "PBEsol on the mesh": 2.674}, "spin_in_its_sphere_in_HSE06": {"s": 0.017, "p": 0.014, "d": 2.796}, "isotropic_a_MHz": {"HSE06": -15.9, "DD-PBE0": -13.7, "r²SCAN": -11.2, "PBEsol": -12.7, "PBEsol on the mesh": -12.7}, "core's_part_of_a_in_HSE06_MHz": -31.0, "axial_b_MHz": {"HSE06": 2.48, "DD-PBE0": 2.67, "r²SCAN": 2.2, "PBEsol": 2.89, "PBEsol on the mesh": 2.89}, "principal_values_in_HSE06_MHz": [-18.3, -18.3, -10.9], "axis_of_b_in_HSE06": "-0.58 0.58 0.58"}, {"nucleus": "⁷⁵As", "count": 3, "place_Å": "0.00 -2.78 0.00", "from_the_nearest_atom_with_the_most_spin_Å": 2.78, "neighbours": "4 Ga at 2.47 to 2.53 Å and 1 Fe at 2.78 Å", "spin_on_each_atom": {"HSE06": 0.014, "DD-PBE0": 0.023, "r²SCAN": 0.02, "PBEsol": 0.032, "PBEsol on the mesh": 0.031}, "spin_in_its_sphere_in_HSE06": {"s": 0.004, "p": 0.007}, "isotropic_a_MHz": {"HSE06": 29.1, "DD-PBE0": 30.6, "r²SCAN": 32.3, "PBEsol": 31.9, "PBEsol on the mesh": 32.0}, "axial_b_MHz": {"HSE06": 1.74, "DD-PBE0": 1.97, "r²SCAN": 1.87, "PBEsol": 2.25, "PBEsol on the mesh": 2.17}, "principal_values_in_HSE06_MHz": [32.6, 27.7, 27.0], "axis_of_b_in_HSE06": "-0.71 -0.04 0.71", "quadrupole_coupling_eQVzz/h_MHz": {"HSE06": 20.2, "DD-PBE0": 23.5, "r²SCAN": 22.2, "PBEsol": 25.4, "PBEsol on the mesh": 25.7}, "η_in_HSE06": 0.83}, {"nucleus": "⁷⁵As", "count": 3, "place_Å": "-0.02 0.03 2.88", "from_the_nearest_atom_with_the_most_spin_Å": 2.88, "neighbours": "4 Ga at 2.47 to 2.49 Å and 1 Fe at 2.88 Å", "spin_on_each_atom": {"HSE06": -0.01, "DD-PBE0": -0.005, "r²SCAN": -0.009, "PBEsol": 0.0, "PBEsol on the mesh": 0.0}, "spin_in_its_sphere_in_HSE06": {"s": 0.003, "p": -0.007, "d": 0.001}, "isotropic_a_MHz": {"HSE06": 23.2, "DD-PBE0": 26.1, "r²SCAN": 24.2, "PBEsol": 27.8, "PBEsol on the mesh": 27.7}, "axial_b_MHz": {"HSE06": -1.51, "DD-PBE0": -1.77, "r²SCAN": -2.01, "PBEsol": -2.22, "PBEsol on the mesh": -2.22}, "principal_values_in_HSE06_MHz": [25.3, 24.1, 20.2], "axis_of_b_in_HSE06": "0.71 0.71 0.00", "quadrupole_coupling_eQVzz/h_MHz": {"HSE06": 31.1, "DD-PBE0": 35.3, "r²SCAN": 33.9, "PBEsol": 38.9, "PBEsol on the mesh": 39.0}, "η_in_HSE06": 0.14}, {"nucleus": "⁶⁹Ga", "count": 1, "place_Å": "1.52 -1.50 -1.52", "from_the_nearest_atom_with_the_most_spin_Å": 2.62, "neighbours": "4 As at 2.39 to 2.50 Å and 1 Fe at 2.62 Å", "spin_on_each_atom": {"HSE06": -0.001, "DD-PBE0": 0.002, "r²SCAN": 0.0, "PBEsol": 0.005, "PBEsol on the mesh": 0.006}, "spin_in_its_sphere_in_HSE06": {"s": -0.004, "p": -0.003, "d": 0.007}, "isotropic_a_MHz": {"HSE06": -20.4, "DD-PBE0": -18.5, "r²SCAN": -18.2, "PBEsol": -16.0, "PBEsol on the mesh": -15.7}, "axial_b_MHz": {"HSE06": -0.25, "DD-PBE0": -0.5, "r²SCAN": -0.5, "PBEsol": -0.67, "PBEsol on the mesh": -0.65}, "principal_values_in_HSE06_MHz": [-20.9, -20.2, -20.2], "axis_of_b_in_HSE06": "-0.58 0.58 0.58"}, {"nucleus": "⁶⁹Ga", "count": 3, "place_Å": "-1.51 -1.43 1.51", "from_the_nearest_atom_with_the_most_spin_Å": 2.56, "neighbours": "4 As at 2.41 to 2.53 Å and 1 Fe at 2.56 Å", "spin_on_each_atom": {"HSE06": -0.004, "DD-PBE0": -0.002, "r²SCAN": -0.004, "PBEsol": 0.0, "PBEsol on the mesh": 0.0}, "spin_in_its_sphere_in_HSE06": {"s": -0.003, "p": -0.002, "d": -0.003}, "isotropic_a_MHz": {"HSE06": -14.0, "DD-PBE0": -18.5, "r²SCAN": -16.8, "PBEsol": -24.7, "PBEsol on the mesh": -24.7}, "axial_b_MHz": {"HSE06": -1.25, "DD-PBE0": -1.38, "r²SCAN": -1.84, "PBEsol": -1.58, "PBEsol on the mesh": -1.55}, "principal_values_in_HSE06_MHz": [-16.5, -13.0, -12.6], "axis_of_b_in_HSE06": "-0.67 -0.30 0.67"}, {"nucleus": "⁶⁹Ga", "count": 3, "place_Å": "-4.28 1.46 1.45", "from_the_nearest_atom_with_the_most_spin_Å": 4.75, "neighbours": "4 As at 2.45 to 2.47 Å", "spin_on_each_atom": {"HSE06": 0.006, "DD-PBE0": 0.007, "r²SCAN": 0.007, "PBEsol": 0.008, "PBEsol on the mesh": 0.008}, "spin_in_its_sphere_in_HSE06": {"s": 0.002, "p": 0.005}, "isotropic_a_MHz": {"HSE06": 9.3, "DD-PBE0": 10.6, "r²SCAN": 10.8, "PBEsol": 11.6, "PBEsol on the mesh": 11.8}, "axial_b_MHz": {"HSE06": 0.73, "DD-PBE0": 0.86, "r²SCAN": 0.9, "PBEsol": 0.94, "PBEsol on the mesh": 0.93}, "principal_values_in_HSE06_MHz": [10.8, 8.7, 8.44], "axis_of_b_in_HSE06": "-0.55 0.59 0.59"}, {"nucleus": "⁷⁵As", "count": 1, "place_Å": "2.90 -2.88 -2.89", "from_the_nearest_atom_with_the_most_spin_Å": 5.01, "neighbours": "4 Ga at 2.39 to 2.46 Å", "spin_on_each_atom": {"HSE06": 0.004, "DD-PBE0": 0.008, "r²SCAN": 0.008, "PBEsol": 0.015, "PBEsol on the mesh": 0.015}, "spin_in_its_sphere_in_HSE06": {"s": 0.001, "p": 0.003}, "isotropic_a_MHz": {"HSE06": 5.38, "DD-PBE0": 5.57, "r²SCAN": 5.96, "PBEsol": 5.21, "PBEsol on the mesh": 5.6}, "axial_b_MHz": {"HSE06": 0.72, "DD-PBE0": 1.29, "r²SCAN": 1.22, "PBEsol": 2.26, "PBEsol on the mesh": 2.13}, "principal_values_in_HSE06_MHz": [6.81, 4.66, 4.66], "axis_of_b_in_HSE06": "-0.58 0.58 0.58", "quadrupole_coupling_eQVzz/h_MHz": {"HSE06": 36.4, "DD-PBE0": 36.9, "r²SCAN": 36.9, "PBEsol": 38.6, "PBEsol on the mesh": 40.7}, "η_in_HSE06": 0.0}, {"nucleus": "⁶⁹Ga", "count": 3, "place_Å": "1.42 4.29 -1.42", "from_the_nearest_atom_with_the_most_spin_Å": 4.74, "neighbours": "4 As at 2.45 to 2.47 Å", "spin_on_each_atom": {"HSE06": 0.004, "DD-PBE0": 0.005, "r²SCAN": 0.004, "PBEsol": 0.006, "PBEsol on the mesh": 0.006}, "spin_in_its_sphere_in_HSE06": {"s": 0.001, "p": 0.002}, "isotropic_a_MHz": {"HSE06": 5.55, "DD-PBE0": 6.47, "r²SCAN": 5.44, "PBEsol": 6.93, "PBEsol on the mesh": 6.96}, "axial_b_MHz": {"HSE06": 0.42, "DD-PBE0": 0.55, "r²SCAN": 0.53, "PBEsol": 0.66, "PBEsol on the mesh": 0.67}, "principal_values_in_HSE06_MHz": [6.39, 5.25, 5.01], "axis_of_b_in_HSE06": "-0.60 -0.54 0.60"}], "agreement_between_methods": {"about": "Each is against HSE06. The overlap is 1 − Σ|s − s′|/Σ(|s| + |s′|) over all atoms, and is 1 where their spins are the same. The counts and the mean are over the shells above that have a principal value of 5 MHz or more in HSE06, and the mean is of the changes' sizes, in the principal value whose axis lies nearest to that of HSE06's largest.", "DD-PBE0": {"overlap_of_the_atoms'_spins": 0.96, "shells_with_the_same_sign_of_a": "8 of 8", "same_strongest_shell": true, "mean_change_in_the_largest_principal_value_percent": 15}, "r²SCAN": {"overlap_of_the_atoms'_spins": 0.98, "shells_with_the_same_sign_of_a": "8 of 8", "same_strongest_shell": true, "mean_change_in_the_largest_principal_value_percent": 15}, "PBEsol": {"overlap_of_the_atoms'_spins": 0.92, "shells_with_the_same_sign_of_a": "8 of 8", "same_strongest_shell": true, "mean_change_in_the_largest_principal_value_percent": 30}}, "host_crystal": {"space_group": "F-43m", "primitive_cell_Å": ["2.8340 -2.8341 0.0000", "-2.8340 0.0000 -2.8340", "2.8340 2.8341 0.0000"], "supercell_matrix": [[3, 6, 3], [3, 0, 3], [3, 0, -3]], "nearest_image_Å": 17}, "run_times": ["a rough start in PBEsol or PBEsol+U, an HSE06 relaxation, and the couplings in HSE06 and then in the three other methods, and in PBEsol on a mesh, in VASP (217 atoms): 25,941 s on 32 vCPUs (AMD EPYC)."]}